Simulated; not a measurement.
{"material": "amorphous SiO₂/largely crystalline HfO₂ with an oxide layer of 75% Sr and 25% Y", "family": "dipole layers between amorphous silica and largely crystalline hafnia", "design": {"dopant": "Y", "codopant": "Sr", "share": 75}, "added_cations_1e14_per_cm2": {"Sr": 5.44, "Y": 1.81}, "method": "Learned potentials made this structure. NEP89 quenched the two films, and PET-MAD relaxed them, and then, with every mass set to 25 u, melted the middle of the stack at 5000 K, held it at 3200 K for 4.5 ps, cooled it to 1400 K in 9 ps and then to 100 K, and relaxed it. r²SCAN at 500 eV (PAW, Γ point, dipole correction) then relaxed it for up to 12 steps, towards 0.12 eV/Å. Atoms tagged 0 stayed where the potentials put them, and those tagged 2 moved as one body. The undoped stacks' and crystalline oxides' values were calculated beforehand in the DFT code, with the same PAW files. A threshold shift is the vacuum step of a blank, which is the same stack with a layer of HfO₂, less this stack's.", "check_against_measurements": "This method missed its check: for six elements, differences between mean shifts were 0.32 V off, where 0.25 was allowed and predicting no change gives 0.44. That supports a large change's direction, and not its size. The other quantities are unchecked. Measured with Sr alone, in other stacks: the most negative of five caps of unknown dose (Kirsch et al., Applied Physics Letters, 2008), whose shifts were 0.25 to 0.6 V in size (Sivasubramani et al., VLSI Symposium 2007). Measured with Y alone, in other stacks: −0.14 V for 0.1 nm of its oxide, and −0.22 V for 0.7 nm (Zheng et al., IEEE Transactions on Electron Devices, 2022).", "limits": "There is no silicon channel, gate metal or fixed charge, and the layer was put at the interface by hand. The potentials have no explicit long-range electrostatics. PET-MAD's energies favour large dipoles more than r²SCAN's do, so it probably exaggerates differences between layers. The slab's free faces can set its gap. The melt's height is fixed by an assumed volume for each oxide, which the added thickness mostly repeats.", "note": "This is one small glass. Its step scatters from glass to glass by 0.6 to 1.2 V, depending on the layer, so only the mean of many is a prediction. A state's shares are as the DFT code divides it among the atoms, and another division would give other shares.", "zero_of_the_shifts": "The blank only adds HfO₂ to HfO₂, which should shift nothing, yet its vacuum step lies 0.26 ± 0.05 V from that of the stack with no layer, for an unknown cause. So the zero of these shifts is unsure by about that much, and those from the blank were mostly more negative than the measured ones.", "threshold_shift_of_all_cells_V": {"mean": -1.021, "standard_error": 0.069, "cells": 126, "mean_from_the_stack_with_no_layer": -0.76}, "r2SCAN": {"vacuum_step_hafnia_less_silica_eV": -0.883, "slab_gap_eV": 4.089, "highest_filled_state_shares": {"Si": 0.0, "O": 0.94, "Hf": 0.03, "Sr": 0.03, "Y": 0.0}, "lowest_empty_state_shares": {"Si": 0.0, "O": 0.39, "Hf": 0.61, "Sr": 0.0, "Y": 0.0}, "threshold_shift_V": -1.091, "largest_force_left_eV_per_angstrom": 0.076, "dopants": {"Sr": {"effective_coordination_number": 5.52, "oxygen_bond_angstrom": 2.508, "share_of_its_oxygens_on_Si": 0.55, "share_of_its_oxygens_on_Hf": 0.55}, "Y": {"effective_coordination_number": 5.31, "oxygen_bond_angstrom": 2.29, "share_of_its_oxygens_on_Si": 0.6, "share_of_its_oxygens_on_Hf": 0.4}}, "Si_O_Si_bridges": 42, "oxygens_on_one_Si": 12, "O_O_bonds": 0}, "structure_from_the_learned_potentials": {"cell_angstrom": [10.5, 10.5, 29.0], "elements": "Si Si O O O Si O Si Si O O Si O O Si O O O O O O Si O O Si Si Si Si O O O Si O O O O Si O Si O O O O O Si O O O Si O O Si O Si O O Si O O O Si O Si O O O O O Si O Si O O O O Hf O Hf O Hf O O Hf O Hf Hf O O Hf O O O Hf O Hf O Hf O O O Hf O Hf O Hf Hf O Hf O O O O O O O O O O O O Hf O O O O Hf Hf O O Hf O O O Hf Hf Hf O Hf O O Hf O O O Sr O O Sr O Y Sr Sr Sr O O O O Sr O Y O", "tags": "01101100010001111011011010111101100111011111110010010011101000001100010021211111222212222112121221111122111221211121212122121212122221222111221111111111111111111", "positions_angstrom": [[5.265, 9.789, 6.102], [7.446, 5.839, 9.091], [2.151, 8.283, 16.393], [4.364, 3.748, 6.506], [8.492, 5.36, 10.249], [3.938, 3.492, 11.71], [2.082, 4.79, 7.157], [4.171, 7.804, 8.115], [0.012, 1.104, 6.828], [9.231, 7.597, 12.066], [4.382, 6.175, 7.834], [0.307, 8.926, 5.837], [2.952, 1.602, 7.311], [7.371, 7.748, 18.556], [10.132, 7.882, 10.775], [5.484, 5.364, 14.45], [7.342, 3.496, 13.594], [5.263, 8.869, 7.479], [0.015, 4.511, 11.378], [0.859, 8.819, 11.213], [6.665, 4.502, 8.627], [6.679, 4.291, 14.946], [1.817, 2.942, 9.042], [0.81, 10.486, 5.94], [1.072, 3.727, 12.315], [8.231, 9.89, 6.074], [1.792, 9.371, 15.243], [5.52, 6.731, 13.473], [5.221, 6.415, 11.874], [2.602, 4.282, 12.127], [0.596, 0.721, 8.326], [6.472, 2.538, 12.52], [6.499, 0.982, 12.866], [3.448, 6.298, 5.466], [4.139, 8.991, 5.175], [0.338, 6.621, 10.014], [2.186, 1.189, 11.379], [6.736, 2.829, 10.874], [2.056, 1.378, 8.644], [9.306, 8.144, 16.732], [9.196, 8.501, 9.615], [2.007, 0.068, 12.5], [6.513, 6.976, 9.683], [5.985, 8.885, 11.519], [10.09, 5.207, 10.007], [3.601, 1.886, 11.664], [1.498, 8.148, 5.046], [10.365, 4.466, 8.633], [0.738, 9.503, 12.681], [6.758, 9.815, 5.415], [2.825, 8.132, 7.256], [5.868, 3.411, 9.582], [8.307, 6.558, 7.926], [2.994, 7.885, 5.649], [4.183, 7.953, 9.741], [2.492, 0.533, 9.929], [5.46, 7.59, 10.738], [8.932, 0.849, 6.465], [1.001, 2.227, 11.658], [9.318, 9.075, 5.148], [3.603, 5.219, 6.726], [0.397, 2.699, 6.718], [4.455, 2.186, 7.113], [5.073, 0.924, 6.276], [4.532, 4.028, 10.301], [4.382, 7.686, 14.034], [5.297, 2.321, 8.512], [10.45, 8.149, 7.255], [1.056, 3.74, 7.827], [7.917, 5.203, 15.439], [9.045, 8.014, 8.085], [8.076, 9.159, 7.507], [2.18, 5.687, 23.894], [2.182, 1.934, 20.055], [9.175, 5.687, 23.891], [9.352, 8.47, 18.718], [9.202, 9.778, 20.347], [4.003, 5.776, 19.874], [2.219, 9.832, 20.229], [7.664, 0.666, 19.769], [9.168, 2.878, 23.95], [2.174, 0.436, 23.9], [0.426, 1.728, 23.528], [0.43, 0.475, 21.945], [9.027, 10.304, 16.189], [9.182, 9.566, 22.431], [9.18, 0.438, 23.902], [0.425, 3.201, 22.142], [3.927, 6.977, 23.527], [2.209, 4.789, 20.27], [5.618, 7.049, 20.15], [5.677, 8.127, 23.954], [7.434, 6.033, 19.848], [5.673, 0.436, 23.887], [2.076, 8.791, 18.357], [7.435, 0.47, 21.944], [2.178, 4.314, 22.423], [9.104, 4.556, 20.271], [9.047, 1.708, 15.981], [9.186, 6.991, 20.085], [5.744, 3.67, 18.224], [3.894, 9.99, 18.179], [9.172, 4.312, 22.425], [7.413, 5.723, 21.944], [0.28, 5.639, 19.814], [3.808, 0.697, 19.846], [0.716, 1.966, 18.014], [5.67, 4.317, 22.427], [2.18, 2.879, 23.951], [0.669, 4.636, 18.144], [2.177, 8.129, 23.953], [5.709, 10.082, 20.131], [0.467, 10.22, 15.591], [4.23, 2.222, 18.601], [7.432, 8.447, 22.142], [6.868, 2.126, 18.684], [5.672, 5.685, 23.905], [9.248, 1.837, 19.908], [3.915, 0.468, 21.939], [0.363, 9.9, 18.305], [5.678, 9.558, 22.424], [5.67, 2.877, 23.951], [3.987, 4.827, 18.1], [3.928, 8.443, 22.134], [9.836, 10.194, 12.953], [3.922, 1.728, 23.52], [2.214, 3.273, 18.297], [3.924, 3.191, 22.126], [5.635, 4.471, 20.229], [7.426, 6.976, 23.529], [0.43, 8.447, 22.132], [0.432, 5.724, 21.94], [7.42, 3.197, 22.132], [0.448, 0.863, 19.738], [0.43, 6.981, 23.522], [2.179, 9.565, 22.425], [3.931, 5.72, 21.943], [5.397, 8.434, 18.659], [7.62, 9.507, 15.039], [3.532, 7.446, 18.855], [7.423, 1.73, 23.523], [9.182, 8.127, 23.954], [0.779, 7.396, 18.909], [7.223, 5.025, 18.144], [4.454, 1.28, 16.312], [0.516, 3.919, 13.771], [5.989, 3.386, 16.111], [0.849, 2.079, 15.313], [5.071, 3.355, 12.834], [7.813, 9.334, 12.866], [9.03, 5.476, 13.252], [9.077, 3.274, 17.826], [4.346, 9.915, 13.024], [3.006, 10.422, 15.041], [7.052, 7.253, 13.693], [8.102, 10.206, 18.042], [5.408, 7.744, 16.83], [3.599, 6.315, 16.014], [1.382, 8.565, 13.854], [7.406, 7.37, 16.067], [2.741, 2.97, 16.439]]}, "structure_after_r2SCAN": {"cell_angstrom": [10.5, 10.5, 29.0], "elements": "Si Si O O O Si O Si Si O O Si O O Si O O O O O O Si O O Si Si Si Si O O O Si O O O O Si O Si O O O O O Si O O O Si O O Si O Si O O Si O O O Si O Si O O O O O Si O Si O O O O Hf O Hf O Hf O O Hf O Hf Hf O O Hf O O O Hf O Hf O Hf O O O Hf O Hf O Hf Hf O Hf O O O O O O O O O O O O Hf O O O O Hf Hf O O Hf O O O Hf Hf Hf O Hf O O Hf O O O Sr O O Sr O Y Sr Sr Sr O O O O Sr O Y O", "tags": "01101100010001111011011010111101100111011111110010010011101000001100010021211111222212222112121221111122111221211121212122121212122221222111221111111111111111111", "positions_angstrom": [[5.265, 9.789, 6.102], [7.448, 5.841, 9.102], [2.377, 8.588, 16.491], [4.364, 3.748, 6.506], [8.495, 5.36, 10.254], [3.963, 3.557, 11.682], [2.082, 4.79, 7.157], [4.171, 7.804, 8.115], [0.012, 1.104, 6.828], [9.277, 7.616, 12.071], [4.382, 6.175, 7.834], [0.307, 8.926, 5.837], [2.952, 1.602, 7.311], [7.664, 8.001, 18.637], [10.216, 7.856, 10.798], [5.594, 5.515, 14.524], [7.371, 3.654, 13.618], [5.263, 8.869, 7.479], [-0.035, 4.362, 11.358], [0.993, 8.704, 11.282], [6.665, 4.502, 8.627], [6.807, 4.468, 15.004], [1.812, 2.94, 9.041], [0.81, 10.486, 5.94], [1.092, 3.683, 12.299], [8.231, 9.89, 6.074], [1.948, 9.605, 15.301], [5.636, 6.88, 13.543], [5.284, 6.54, 11.956], [2.588, 4.301, 12.042], [0.596, 0.721, 8.326], [6.497, 2.687, 12.554], [6.544, 1.142, 12.944], [3.448, 6.298, 5.466], [4.139, 8.991, 5.175], [0.381, 6.543, 10.096], [2.312, 1.174, 11.376], [6.738, 2.904, 10.89], [2.056, 1.378, 8.644], [9.546, 8.409, 16.809], [9.305, 8.478, 9.61], [2.212, 0.0, 12.443], [6.538, 6.985, 9.716], [6.072, 8.971, 11.51], [10.085, 5.158, 10.03], [3.7, 1.934, 11.63], [1.498, 8.148, 5.046], [10.365, 4.466, 8.633], [0.911, 9.494, 12.701], [6.758, 9.815, 5.415], [2.825, 8.132, 7.256], [5.868, 3.425, 9.579], [8.307, 6.558, 7.926], [2.994, 7.885, 5.649], [4.226, 7.971, 9.742], [2.553, 0.546, 9.905], [5.511, 7.664, 10.764], [8.932, 0.849, 6.465], [1.096, 2.157, 11.714], [9.318, 9.075, 5.148], [3.603, 5.219, 6.726], [0.397, 2.699, 6.718], [4.455, 2.186, 7.113], [5.073, 0.924, 6.276], [4.54, 4.087, 10.266], [4.526, 7.857, 14.125], [5.297, 2.321, 8.512], [10.45, 8.149, 7.255], [1.056, 3.74, 7.827], [8.062, 5.379, 15.444], [9.045, 8.014, 8.085], [8.076, 9.159, 7.507], [2.501, 5.984, 23.994], [2.495, 2.212, 20.149], [9.496, 5.984, 23.99], [9.647, 8.744, 18.799], [9.519, 10.052, 20.434], [4.312, 6.061, 19.975], [2.532, 10.118, 20.321], [7.966, 0.934, 19.879], [9.49, 3.174, 24.05], [2.495, 0.733, 24.0], [0.748, 2.025, 23.628], [0.751, 0.772, 22.044], [9.193, 10.538, 16.239], [9.503, 9.863, 22.53], [9.501, 0.735, 24.001], [0.747, 3.498, 22.241], [4.248, 7.274, 23.626], [2.52, 5.074, 20.366], [5.926, 7.332, 20.243], [5.998, 8.424, 24.053], [7.736, 6.299, 19.933], [5.994, 0.733, 23.986], [2.373, 9.074, 18.461], [7.756, 0.766, 22.043], [2.499, 4.611, 22.522], [9.414, 4.842, 20.356], [9.243, 1.949, 16.099], [9.482, 7.27, 20.168], [6.029, 3.933, 18.324], [4.197, 10.27, 18.263], [9.494, 4.609, 22.524], [7.734, 6.02, 22.044], [0.589, 5.931, 19.915], [4.117, 0.975, 19.938], [1.013, 2.248, 18.114], [5.991, 4.614, 22.526], [2.501, 3.176, 24.05], [0.97, 4.929, 18.241], [2.498, 8.426, 24.052], [6.013, 10.355, 20.231], [0.619, 10.459, 15.609], [4.523, 2.486, 18.67], [7.753, 8.744, 22.241], [7.165, 2.424, 18.856], [5.994, 5.982, 24.004], [9.558, 2.098, 20.009], [4.236, 0.764, 22.038], [0.669, 10.182, 18.383], [5.999, 9.855, 22.523], [5.991, 3.174, 24.05], [4.284, 5.101, 18.209], [4.25, 8.74, 22.233], [10.0, 10.194, 12.897], [4.243, 2.024, 23.62], [2.51, 3.556, 18.406], [4.246, 3.488, 22.225], [5.946, 4.758, 20.32], [7.748, 7.273, 23.628], [0.751, 8.744, 22.231], [0.753, 6.021, 22.039], [7.741, 3.494, 22.231], [0.757, 1.131, 19.838], [0.751, 7.278, 23.622], [2.5, 9.862, 22.524], [4.253, 6.017, 22.042], [5.71, 8.706, 18.754], [7.836, 9.677, 15.064], [3.829, 7.727, 18.956], [7.744, 2.027, 23.622], [9.504, 8.424, 24.053], [1.077, 7.684, 19.008], [7.51, 5.3, 18.207], [4.648, 1.538, 16.356], [0.59, 3.949, 13.766], [6.192, 3.579, 16.214], [1.076, 2.319, 15.486], [5.081, 3.501, 12.829], [7.96, 9.394, 12.884], [9.14, 5.518, 13.27], [9.362, 3.527, 17.975], [4.546, 10.075, 13.129], [3.134, 10.689, 15.06], [7.166, 7.402, 13.75], [8.349, 10.467, 18.136], [5.679, 7.991, 16.925], [3.804, 6.584, 16.158], [1.533, 8.687, 13.98], [7.658, 7.554, 16.16], [2.998, 3.276, 16.533]]}, "run_times": ["melt and quench of 2 cells with the learned potential PET-MAD, 64 runs (161 atoms): 2,506 to 7,075 s each on 4 vCPUs (AMD EPYC, Intel Xeon).", "r²SCAN relaxation, 128 runs (161 atoms): 135 to 1,122 s each on 16 vCPUs (AMD EPYC, Intel Xeon).", "HSE06 single point, 4 runs (161 atoms): 545 to 1,214 s each on 16 vCPUs (AMD EPYC, Intel Xeon)."]}